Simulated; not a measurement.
{"formula": "PaPt5", "space_group": "F-43m", "property": "Bader charges", "method": {"name": "r²SCAN, with Bader's analysis of the density", "program": "our DFT code", "known_error": "In our tests on over 100 crystals, our DFT code's and VASP's mean charges of an element differed by 0.01 e in the median, and by about 0.3 e at most, in perchlorates, where our DFT code's match a calculation with all the electrons."}, "notes": ["Sites are numbered by element in the order of the structure's list, and are given only where an element's atoms differ by 0.05 e or more.", "A Bader charge is not an oxidation state: in a salt it's usually smaller, and in an alloy it also counts how the atoms share the space.", "Our own script averages the atoms' charges, and gives any maximum of the density on a bond between two like atoms of a non-metal or metalloid to those atoms.", "Electrons between the atoms, as in an electride, count as an atom's unless the density has a maximum there.", "The values leave out spin–orbit coupling.", "The remaining notes are on the crystal's structure and ground state.", "Few compounds of Pa have been made, so a missing competing phase is likelier than usual.", "DFT can miss strong correlation in the 5f bands of protactinium, so the real states at the Fermi level may be quite different."], "structure": {"cell": {"a": 7.469}, "sites": [["Pa", "4a", 0, 0, 0], ["Pt", "4c", 0.25, 0.25, 0.25], ["Pt", "16e", 0.6245, 0.6245, 0.6245]], "relaxed_in": "r²SCAN", "starting_structure": "a calculated one from the Materials Project"}, "values": {"mean_charges_e": {"Pa": 2.09, "Pt": -0.42}, "charges_of_unlike_sites_e": {"Pt1": -0.48, "Pt2": -0.4}, "mean_basin_volumes_Å3": {"Pa": 17.9, "Pt": 17.2}}, "ground_state": {"method": "r²SCAN", "program": "our DFT code", "energy_above_hull_meV_per_atom": 0, "magnetic_order": "none"}, "run_times": {"this_property": ["Our DFT code, r²SCAN single point with Bader charges (6 atoms, 1,024 k-points): 22 s on 4 vCPUs (AMD EPYC)."]}}